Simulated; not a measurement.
{"formula": "Cu2S", "space_group": "Imm2", "property": "optical response and colour of a metal", "method": {"name": "r²SCAN", "program": "dft", "known_error": "In our tests on 21 metals, its reflectance near 633 nm missed the measured one by 4 percentage points in the median, but by 19 to 28 in copper, TiN and AuAl₂, and in an earlier test by 38 in VN."}, "notes": ["The spectrum is that of independent particles, without local fields or spin–orbit coupling. The free electrons' damping isn't calculated, but taken as 0.1 eV. The transitions between bands are smeared by 0.1 eV, and their lifetimes, which would smooth peaks and dips, are left out.", "A reflectance is a flat surface's at normal incidence, and the colour is that of its mirror reflection in daylight. They and ε are means over polarisations. The film is free-standing and has that mean ε, and the sunlight is AM1.5G. The sphere is far smaller than the wavelength, and a value for a range is a mean over photon energy.", "r²SCAN puts the filled d bands of Cu too high, so any transitions from them begin too low, in a true metal by some tenths of an eV.", "The remaining notes are on the crystal's structure and ground state.", "r²SCAN puts Cu's and Ag's filled d levels too high, so such a compound's gap is typically 0.6 to 1.1 eV too narrow, and can close."], "caution": "Some of these results are doubtful; see the notes after them.", "structure": {"cell": {"a": 3.683, "b": 6.082, "c": 4.063}, "sites": [["Cu", "4d", 0, 0.2927, 0], ["S", "2a", 0, 0, 0.3259]], "relaxed_in": "r²SCAN", "starting_structure": "a calculated one from the Materials Project"}, "values": {"unscreened_plasma_energy_of_free_electrons_eV": null, "polarisation_of_plasmon_and_onset": "none, as they are those of the mean ε", "lowest_plasmon_eV": null, "interband_onset_eV": null, "reflectance_percent": {"450 nm": 39, "550 nm": 34, "633 nm": 31, "650 nm": 31}, "permittivity_at_633_nm": {"ε1": 12, "ε2": 2.2}, "interband_ε2": {"0.5 eV": 4.5, "0.75 eV": 2.7, "1 eV": 2.1, "1.25 eV": 1.9, "1.5 eV": 1.9, "2 eV": 2.2, "3 eV": 12, "5 eV": 8.2}, "colour_CIELAB": {"L*": 65, "a*": -2, "b*": -6, "C*": 6}, "sunlight_absorbed_by_an_opaque_piece_percent": 68, "daylight_through_a_10_nm_film_percent": 53, "width_of_hyperbolic_range_eV": 0.0, "absorption_of_a_small_sphere_in_water_um2_per_um3": {"400 to 700 nm": 4.1, "700 to 1350 nm": 1.5}, "mean_interband_ε2_from_800_to_2500_nm": 2.4}, "ground_state": {"method": "r²SCAN", "program": "dft", "energy_above_hull_meV_per_atom": 66, "magnetic_order": "none"}, "notes_on_the_results": {"notes": ["In this method it is a semimetal, whose few free carriers depend on how the Fermi level is smeared. Their plasma energy comes out about 0.4 eV (0.6 along a, 0.3 along b and 0.2 along c), which is too rough to count as a value, and the plasmon gets none either.", "Up to 8 eV, the mean ε₂ of the transitions between bands has a local peak of 15 at 3.4 eV. It is already over 1 at 0.3 eV, the lowest energy that is looked at, so no onset is given.", "At 633 nm, depending on the polarisation, it reflects 28% along a, 35% along b and 30% along c, a contrast of 7 points.", "The absorption of a small sphere of it in water has no strong, clear peak between 0.5 and 5 eV, but rises to 53 μm² per μm³ by 5 eV. The sphere's plasmon needs ε₁ near −3.5 and a small ε₂.", "From 4.85 eV to 5.20 eV, ε₁ is negative for one polarisation and positive for another, and that is the widest of several such stretches. But to count as hyperbolic it has to be larger in size than ε₂ in both, and no such range is 0.05 eV wide. Within that stretch it comes nearest at 5.04 eV, where ε is 0.55 + 10i along a, −0.21 + 7.1i along b and 0.77 + 6.5i along c.", "The remaining notes are on the crystal's structure and ground state.", "Another structure of this formula, one from the Materials Project in space group P2_1/c, lies 47 meV per atom below the crystal.", "Another structure of this formula, one from the Materials Project in space group P4_32_12, lies 41 meV per atom below the crystal."]}, "run_times": {"this_property": ["r²SCAN single point with independent-particle optics (3 atoms, 720 k-points, 37 bands, k·p interpolation between the k-points): 38 s on 4 vCPUs (Intel Xeon)."]}}